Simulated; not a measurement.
{"formula": "K4CuNi3F12", "space_group": "I4/mmm", "property": "electric field gradients and quadrupole couplings", "method": {"name": "r²SCAN+U (U = 3 eV on Cu and 2.4 eV on Ni)", "program": "our DFT code", "known_error": "In our tests on 74 crystals, none a known magnet or with a U, 83 quadrupole couplings lay typically 10% from the measured ones, but small ones can be far off, and in four salts with nearly degenerate d orbitals Fe's Mössbauer splittings were mostly 1.6 to 3 times too large."}, "notes": ["The gradients are for atoms at rest. Vzz is the tensor's principal value of largest size. A coupling is the size of eQVzz/h, for the isotope's tabulated quadrupole moment Q (Stone, IAEA, INDC(NDS)-0833, 2021). A site's number counts its element's sites in the structure's order.", "The gradients are those of the magnetic state, whose order, uneven filling of the orbitals or slight distortion can give a site a gradient or an asymmetry that the structure's symmetry forbids. Where it makes a site's atoms differ, the largest is given. An NQR line leaves out the hyperfine field of that order, which would split it.", "The remaining notes are on the crystal's structure and ground state.", "In our tests on five chlorides and bromides, the gap in r²SCAN with a U was up to 1.5 eV too narrow. We have tested no fluoride, whose gap may be several eV too narrow.", "r²SCAN+U can choose the wrong magnetic order, or give one to a crystal that really has none.", "Where Cu is beyond divalent, the gap and the moments can be false: r²SCAN with a U gave both to LaCuO₃, whose films are paramagnetic metals (Wang et al., arXiv:2504.07369, 2025).", "With a U, an order of the d orbitals can distort a crystal far more than it really does."], "caution": "Some of these results are doubtful; see the notes after them.", "structure": {"cell": {"a": 7.957, "c": 8.173}, "sites": [["K", "8f", 0.25, 0.25, 0.25], ["Cu", "2a", 0, 0, 0], ["Ni", "2b", 0, 0, 0.5], ["Ni", "4c", 0, 0.5, 0], ["F", "4d", 0, 0.5, 0.25], ["F", "4e", 0, 0, 0.2604], ["F", "8i", 0.2459, 0, 0], ["F", "8j", 0.2472, 0.5, 0]], "relaxed_in": "r²SCAN+U (U = 3 eV on Cu and 2.4 eV on Ni)", "starting_structure": "a calculated one from the Alexandria database"}, "values": {"sites": {"K": {"Vzz_1e21_V_per_m2": -0.29, "asymmetry": 0.63, "isotope": "39K", "quadrupole_coupling_size_MHz": 0.424, "highest_NQR_line_MHz": 0.225}, "Cu": {"Vzz_1e21_V_per_m2": -30.0, "asymmetry": 0.0, "Vzz_axis": "along c (towards a neighbouring F)", "isotope": "63Cu", "quadrupole_coupling_size_MHz": 160, "highest_NQR_line_MHz": 79.9}, "Ni1": {"Vzz_1e21_V_per_m2": -3.48, "asymmetry": 0.0, "isotope": "61Ni", "quadrupole_coupling_size_MHz": 13.6, "highest_NQR_line_MHz": 6.82}, "Ni2": {"Vzz_1e21_V_per_m2": -3.06, "asymmetry": 0.01, "isotope": "61Ni", "quadrupole_coupling_size_MHz": 12.0, "highest_NQR_line_MHz": 6.0}, "F1": {"Vzz_1e21_V_per_m2": 10.6, "asymmetry": 0.0}, "F2": {"Vzz_1e21_V_per_m2": 8.62, "asymmetry": 0.0}, "F3": {"Vzz_1e21_V_per_m2": 12.1, "asymmetry": 0.03}, "F4": {"Vzz_1e21_V_per_m2": 10.9, "asymmetry": 0.01}}}, "ground_state": {"method": "r²SCAN+U", "program": "our DFT code", "energy_above_hull_meV_per_atom": 8, "magnetic_order": "antiferromagnetic"}, "notes_on_the_results": {"notes": ["By Löwdin's projections, Cu's d orbitals hold 9.16 electrons, and dxy + dx²−y² − (dxz + dyz)/2 − dz² is −0.79, with z along the axis of Vzz. These counts move charge from anions to cations, so they compare only between sites with like neighbours, and to about 0.03 electron. A positive imbalance makes Vzz more positive, but uneven p orbitals, which aren't counted, often outweigh it.", "The gradient at Ni1 and Ni2 is less sure than the known error says. In our repeats of gradients over 0.3 × 10²¹ V/m² that passed our other checks, our DFT code's and VASP's sizes differed by over a quarter at 17 of 48 sites of Ni and 12 of 44 of Ir, against 4% of all others.", "The remaining notes are on the crystal's structure and ground state.", "The crystal's relaxation began in space group Im-3m with 20 atoms in the primitive cell, and didn't keep that symmetry.", "The electrons with a U may settle in several states, and this is the lowest that a search found in this cell."]}, "run_times": {"this_property": ["Our DFT code, r²SCAN+U single point with electric field gradients (40 atoms, 5×5×5 k-mesh, spin-polarised): 28 s on 16 vCPUs (Intel Xeon).", "Our DFT code, r²SCAN+U single point (40 atoms, 5×5×5 k-mesh, spin-polarised): 22 s on 16 vCPUs (AMD EPYC).", "Together these used 13 vCPU-minutes."]}}